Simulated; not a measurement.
{"formula": "BaAg2SiS4", "space_group": "I222", "property": "large polarons", "method": {"name": "r²SCAN, by Fröhlich's model and Feynman's solution of it, from the band masses, the Born charges and the vibrations at Γ", "program": "dft", "known_error": "In our tests on six simple semiconductors and halides, the electrons' coupling lay within 20% of the value that follows from measurements in five (listed by Devreese, arXiv:cond-mat/0004497) and was half of it in CuCl (whose measured phonon we took from memory), and holes, edges of d or f bands and compounds of Pb, Bi or Po weren't tested."}, "notes": ["Masses are in electron masses, at the polar phonons' energy from each band edge, and α is the Fröhlich coupling. The model leaves out short-range forces, which can trap a carrier whatever its α.", "Here k is in the reciprocal vectors of the cell that is given.", "The remaining notes are on the crystal's structure and ground state.", "r²SCAN puts Cu's and Ag's filled d levels too high, so such a compound's gap is typically 0.6 to 1.1 eV too narrow, and can close."], "caution": "Some of these results are doubtful; see the notes after them.", "values": {"electron_frohlich_coupling": 1.16, "electron_polaron_binding_meV": 29, "electron_polaron_mass_m_e": 0.35, "hole_frohlich_coupling": 1.49, "hole_polaron_binding_meV": 37, "hole_polaron_mass_m_e": 0.62, "mean_longitudinal_polar_phonon_meV": 25}, "structure": {"cell": {"a": 6.692, "b": 6.915, "c": 8.014}, "sites": [["Ag", "4i", 0, 0, 0.2962], ["Ba", "2b", 0.5, 0, 0], ["Si", "2d", 0, 0.5, 0], ["S", "8k", 0.1831, 0.3179, 0.151]], "relaxed_in": "r²SCAN", "starting_structure": "a calculated one, made by putting other elements into a structure from the Materials Project or the Crystallography Open Database and relaxing it with the learned potential PET-OMat"}, "ground_state": {"method": "r²SCAN", "program": "dft", "energy_above_hull_meV_per_atom": 0, "magnetic_order": "none"}, "notes_on_the_results": {"notes": ["ε∞ is 5.62 and ε₀ is 11.1, and 1/ε∞ − 1/ε₀, as a mean over directions, is 0.0875. The longitudinal polar modes that screen most lie between 11 and 66 meV. One mean stands for them only roughly.", "Electrons, at Γ: the conductivity mass is 0.28, and α uses ⟨√m⟩² = 0.29. Summed over the polar modes, α is 1.16, and with a mean phonon of 25 meV the length √(ħ/2mω) is 23.1 Å. The polaron is bound by 29.2 meV, and its mass is 0.35.", "Holes, at the zone-boundary point k = (0, 0, 1): the conductivity mass is 0.47, and α uses ⟨√m⟩² = 0.47. Summed over the polar modes, α is 1.49, and with a mean phonon of 25 meV the length √(ħ/2mω) is 18.1 Å. The polaron is bound by 37.5 meV, and its mass is 0.62.", "With so narrow a calculated gap, ε∞ and a light band's mass can be far off, and the polarons' values with them."]}, "run_times": {"this_property": ["r²SCAN DFPT Γ-point phonons, permittivity and Born charges with their ground state (8 atoms, 96 k-points, further k-points of its own for the field's response): 18 s on 16 vCPUs (AMD EPYC 9R45).", "r²SCAN single point with band energies, 2 runs (8 atoms, 4×4×4 k-mesh, bands at 56 k-points): 11 s each on 4 vCPUs (Intel Xeon 6975P-C).", "Together these used 6.3 vCPU-minutes."]}}